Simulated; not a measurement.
{"material": "amorphous Sb₁₅Se₇₄.₈S₁₀.₂", "family": "chalcogenide glasses", "design": {"Ge": 0, "As": 0, "Sb": 15, "Si": 0, "Ga": 0, "chalcogens": {"Se": 88, "S": 12}}, "nominal_atomic_percent": {"Sb": 15, "Se": 74.8, "S": 10.2}, "method": "Two learned potentials were used, both NEPs fitted to r²SCAN-D3. The second is the first, fitted further with 1,739 structures of Sb with S, Se or Te. The first cooled 16 melts of about 400 atoms from 1400 K at 0.5 K/ps in LAMMPS. The second cooled 16 melts of about 400 atoms from 1400 K at 0.5 K/ps in LAMMPS. The melts were cooled under 0.1 GPa, which was then released. The density and the number density are the first potential's, at 300 K, over the 16 of its glasses that stayed amorphous. The neighbours are the second's, at 300 K, over the 16 of its own that stayed amorphous, and its density is given apart, as that hasn't been compared with measurements. The mean coordination counts an atom's neighbours, which lie within 1.18 times the sum of the covalent radii. The neighbours are counted in the same way. The rest are means over small cells of about 80 atoms, which the second potential quenched faster, at its own density. r²SCAN-D3 in the DFT code relaxed the atoms without spin, with the volume held, and HSE06 was run on the result. A gap lies between a cell's highest filled and lowest empty levels at Γ. The gap without tail states leaves about four orbitals per hundred atoms out of each band. The formation energy is from the elements' crystals, with no correction. The quench is many orders of magnitude faster than any real melt's, and the glass has no hydrogen or pores, so a deposited film may be denser or lighter. This composition may crystallise or unmix when it is really melted. The potentials' structures are approximate, which can leave the gaps a little too narrow, and the second's haven't been compared with measurements. No glass with Sb and without Ge was compared with measurements. In such selenides the first potential has given Sb four Se at 2.72 Å, where measured Ge–Ga–Sb–Se glasses have three at 2.58 Å, so its network, and with it the density, may be an artefact.", "check_against_measurements": {"summary": "This method's density was compared with 44 bulk chalcogenide glasses. It was 5% low on average and 12% low at worst, and a change between any two was off by 4.4% (root mean square). Between like glasses of one series it did no better than keeping the volume of an atom constant. The error follows the composition, for a reason that is unchecked. Ge–As–Se glasses with at most 25% Ge and at least 60% Se were 6 to 10% too light and GeS₂ 12%, while selenides with 33 to 40% Ge were within 2%, glasses with Ga within about 3%, and tellurides 0 to 5% too light. The number density is the same quantity over the known mean mass, so it has the same errors. No deposited film was compared, and nor was any gap, formation energy or coordination number.", "properties": {"density": {"bar": "met", "least_change_taken_as_resolved": "13%"}, "number density": {"bar": "met", "least_change_taken_as_resolved": "13%"}}}, "density_g_per_cm3": {"mean": 4.365, "standard_error": 0.006}, "atoms_per_nm3": {"mean": 32.614, "standard_error": 0.044}, "mean_coordination": {"mean": 2.177, "standard_error": 0.003}, "formation_energy_ev_per_atom": {"mean": -0.001, "standard_error": 0.003}, "r2scan_gap_ev": null, "r2scan_gap_without_tail_states_ev": {"mean": 1.57, "standard_error": 0.02}, "hse06_gap_ev": null, "hse06_gap_without_tail_states_ev": {"mean": 2.118, "standard_error": 0.019}, "each_glass_density_g_per_cm3": [4.37, 4.366, 4.376, 4.346, 4.376, 4.381, 4.347, 4.378, 4.393, 4.368, 4.359, 4.327, 4.363, 4.323, 4.416, 4.355], "neighbours": {"Sb": {"Sb": {"number": 0.002, "distance_angstrom": 3.275}, "S": {"number": 0.705, "distance_angstrom": 2.514}, "Se": {"number": 2.391, "distance_angstrom": 2.659}}, "S": {"Sb": {"number": 1.037, "distance_angstrom": 2.514}, "S": {"number": 0.211, "distance_angstrom": 2.053}, "Se": {"number": 0.767, "distance_angstrom": 2.211}}, "Se": {"Sb": {"number": 0.479, "distance_angstrom": 2.659}, "S": {"number": 0.105, "distance_angstrom": 2.211}, "Se": {"number": 1.43, "distance_angstrom": 2.362}}}, "small_cells": {"asked": 6, "relaxed": 6, "with_hse06": 6, "whose_relaxation_ended_early": 0, "with_crystalline_order": 0}, "second_potentials_density_g_per_cm3": {"mean": 4.25, "standard_error": 0.004}, "notes_on_the_results": {"why_null": "Values of r2scan_gap_ev and hse06_gap_ev that aren't known to be sound are left out."}, "run_times": ["the first learned potential's quench at 0.5 K/ps in LAMMPS, 4 melts to a run, 4 runs (400 to 401 atoms): 6,105 to 6,293 s each on 4 vCPUs (AMD EPYC).", "the second learned potential's quench at 0.5 K/ps in LAMMPS, 16 melts to a run: 7,442 s on 16 vCPUs (AMD EPYC).", "the second learned potential's quench of small cells in LAMMPS, 6 cells to a run: 96 s on 8 vCPUs (Intel Xeon).", "r²SCAN-D3 relaxation of the atoms in the DFT code, 6 cells to a run: 674 s on 16 vCPUs (Intel Xeon).", "HSE06 single point, 6 cells to a run: 321 s on 16 vCPUs (Intel Xeon).", "r²SCAN-D3 single point, 6 cells to a run: 325 s on 16 vCPUs (Intel Xeon)."]}